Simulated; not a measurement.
{"formula": "MnIr6Ga5", "space_group": "Cmmm", "property": "relaxed structure and formation energy", "method": {"name": "r²SCAN", "program": "our DFT code", "known_error": "On magnetic metals in our tests, it missed measured formation enthalpies by 0.08 eV per atom and volumes by 2% on average. Its competing phases and elements may have used any of our builds. Put on one zero, their energies agreed within 0.13 meV per atom in nine of ten, but about one magnetic run in fifty ended in another state."}, "notes": ["A learned potential took the relaxation's first steps, and DFT finished it. No distortion of lower symmetry was looked for, except any that an order of spins or orbitals brings, so the crystal may be unstable against one.", "The values with spin–orbit coupling rest on a further run, with no atom moved and the spins started along c. All the others leave it out. In our tests on six compounds, our DFT code and VASP differed by 0.01 eV per atom on average in the coupling's effect on the formation energy.", "The hull is built from a list of measured and predicted phases of these elements, in the same method. Most of those were relaxed by a learned potential and then loosely by DFT, which in a few left the potential's cell as it was.", "In our tests the cohesive energies of 22 transition metals missed by 0.4 eV per atom on average, and a compound carries its elements' errors in proportion.", "The states at the Fermi level are averaged over about 0.1 eV.", "A label such as Ir1 counts that element's sites, in the structure's order.", "The formation energy is relative to antiferromagnetic δ-Mn (lower in r²SCAN than its usual form), fcc Ir and α-Ga.", "r²SCAN can give a metal moments that are too large, or that the real one lacks, and can choose the wrong order."], "values": {"formation_energy_eV_per_atom": -0.478, "energy_above_hull_meV_per_atom": 0, "cohesive_energy_eV_per_atom": 5.49, "band_gap_eV": 0.0, "states_at_fermi_level_per_eV_per_atom": 0.15, "unenhanced_sommerfeld_coefficient_mJ_per_K2_per_mol_of_atoms": 0.35, "density_g_per_cm3": 15.56, "volume_Å3_per_atom": 13.85, "magnetic_order": "ferromagnetic", "kind_of_order_is_decided_in_this_method": true, "net_moment_μB_per_formula_unit": 4.74, "formation_energy_with_spin_orbit_eV_per_atom": -0.451, "band_gap_with_spin_orbit_eV": 0.0, "states_at_fermi_level_with_spin_orbit_per_eV_per_atom": 0.14, "dimensions_of_bonding": 3, "is_polar": false, "nearest_neighbours_Å": {"Ir–Ga": 2.59, "Mn–Ir": 2.65}, "neighbours": {"Mn": "8 Ir at 2.65 Å and 6 Ga (4 at 2.98 and 2 at 3.03 Å)", "Ir1": "6 Ga (2 at 2.59 and 4 at 2.60 Å), 2 Mn at 2.65 Å and 6 Ir (1 at 2.94, 4 at 3.05 and 1 at 3.12 Å)", "Ir2": "7 Ga (1 at 2.59, 4 at 2.62 and 2 at 2.65 Å), 1 Mn at 2.65 Å and 6 Ir at 2.98 to 3.05 Å", "Ga1": "8 Ir (4 at 2.59 and 4 at 2.65 Å), 4 Ga at 3.02 Å and 2 Mn at 3.03 Å", "Ga2": "8 Ir (2 at 2.60, 4 at 2.62 and 2 at 2.65 Å), 2 Mn at 2.98 Å and 4 Ga (2 at 3.03 and 2 at 3.11 Å)", "Ga3": "8 Ir (2 at 2.59, 2 at 2.60 and 4 at 2.62 Å) and 6 Ga (4 at 3.02 and 2 at 3.03 Å)"}, "lowest_mixture_of_other_formulas": [{"formula": "MnIr4Ga3", "space_group": "I4/mmm", "share_of_atoms": 0.667, "formation_energy_eV_per_atom": -0.489, "structure_is_by_analogy": true}, {"formula": "IrGa", "space_group": "C2/m", "share_of_atoms": 0.333, "formation_energy_eV_per_atom": -0.441, "structure_is_by_analogy": true}], "energy_above_that_mixture_meV_per_atom": -4}, "structure": {"cell": {"a": 4.276, "b": 12.836, "c": 6.055}, "sites": [["Mn", "2a", 0, 0, 0], ["Ir", "4l", 0, 0.5, 0.2574], ["Ir", "8n", 0, 0.1694, 0.2507], ["Ga", "2d", 0, 0, 0.5], ["Ga", "4i", 0, 0.3382, 0], ["Ga", "4j", 0, 0.3333, 0.5]], "relaxed_in": "r²SCAN", "before_relaxation": {"source": "a guess, made by putting other elements into a known structure and scaling its cell", "space_group": "Cmmm", "cell": {"a": 4.302, "b": 12.926, "c": 6.093}, "sites": [["Mn", "2a", 0, 0, 0], ["Ir", "4l", 0, 0.5, 0.2571], ["Ir", "8n", 0, 0.1693, 0.251], ["Ga", "2d", 0, 0, 0.5], ["Ga", "4i", 0, 0.3387, 0], ["Ga", "4j", 0, 0.3336, 0.5]]}}, "notes_on_the_results": {"notes": ["The IrGa in the mixture lies 11 meV per atom below a measured form, which is in space group Pm-3m (COD 1523837).", "Another structure of this formula, one from Alexandria in space group Immm, is level with the crystal, and has nearly the same volume."]}, "run_times": {"relaxation_and_ground_state": ["The learned potential PET-OMat, first guess at the structure, which DFT may not use (12 atoms): 13 s on 4 vCPUs (Intel Xeon).", "Our DFT code, r²SCAN single point (12 atoms, 72 k-points, spin-polarised): 26 s on 4 vCPUs (Intel Xeon).", "Our DFT code, r²SCAN single point, 15 runs (spin-polarised): from 8 s (24 atoms, 162 k-points, light settings) to 2.4 min (48 atoms, 150 k-points) on 16 vCPUs, summing to 8.4 min.", "Our DFT code, r²SCAN relaxation, 3 runs (spin-polarised): from 13 s (24 atoms, 135 k-points, 4 steps) to 1.8 min (48 atoms, 54 k-points, 4 steps) on 16 vCPUs, summing to 2.5 min.", "Our DFT code, r²SCAN single point with band energies (12 atoms, 600 k-points, bands at 238 k-points, spin-polarised): 32 s on 16 vCPUs (Intel Xeon).", "Our DFT code, r²SCAN single point with density of states (12 atoms, 144 k-points, 1,152-point k-mesh for the density of states, spin-polarised): 18 s on 16 vCPUs (Intel Xeon).", "Our DFT code, r²SCAN+SOC single point with density of states (12 atoms, 144 k-points, 1,152-point k-mesh for the density of states): 1.7 min on 16 vCPUs (Intel Xeon).", "Together these used 3.6 vCPU-hours."]}}